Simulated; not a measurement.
{"material": "amorphous Si₀.₆Nb₀.₄O₂.₂ on InP", "family": "amorphous insulators on silicon, germanium and other cubic channels", "design": {"channel": "InP", "host": "Si", "guest": "Nb", "share": 0.4, "nitrogen": 0}, "what": "one periodic stack of amorphous Si₀.₆Nb₀.₄O₂.₂ and InP(001), with two interfaces", "formula": "In48Nb18O111P40Si27", "method": "A stack is periodic, with two abrupt interfaces on InP(001), and has no native oxide, interlayer, hydrogen or fixed charge. Both of the channel's faces end in In. The insulator has just enough extra anions to take the electrons of the faces' cut bonds. The insulator was melted and quenched between the faces by the learned potential PET-MAD, with every mass set to 25 u, under restraints that keep the channel whole, its back bonds free of anions, the anions apart and the film unpolarised. Then r²SCAN relaxed it for up to about eight steps at one k-point, with the channel's inner planes held, and lined up the two sides by the potentials at their atoms. The insulator's edges are medians over 6 cells of the glass alone, which PET-MAD quenched and r²SCAN relaxed. They are from PBE0 with 1/ε∞ of exact exchange, in one snapshot of PET-MAD's zero-point and 300 K vibrations. The channel's edges are HSE06's at r²SCAN's lattice, with the valence edge raised as spin–orbit coupling raises r²SCAN's. The code is our DFT code, but for the channel's lattice and spin–orbit shift and the glass's ε∞, which are VASP's.", "check_against_measurements": {"summary": "This method failed its check, against internal photoemission from one group on 12 channels and photoemission from seven groups on silicon. Between channels, a change in the insulator's conduction edge over the channel's valence edge was 0.68 eV off (root mean square), where 0.5 was allowed and predicting no change gives 0.70. A change of insulator was 0.69 eV off for electrons, against 0.64, and 0.87 for holes, against 0.92. Without silica, both were about twice as far off as predicting no change. Against internal photoemission, the conduction edges of insulators other than silica lay 0.5 eV too low on silicon, on average, and 0.5 eV too high on germanium. Barriers for holes were 0.7 eV too high on average, and Al₂O₃'s and HfO₂'s on silicon 0.9 to 2.3 eV too high. Nine of the alloy channels weren't compared, SiGe among them. The channel's gap, which the barrier for electrons subtracts, is unchecked, as are the density, the permittivity and the bonds.", "properties": {}}, "caveats": ["The potential feels no long-range field, and it sets where the ions near the interface end up, and so the interface's dipole. Melting eight pairs again in r²SCAN moved their mean barriers by up to 0.7 eV, and the standard errors leave that out.", "A stack has a gap if r²SCAN gives it over 0.3 eV at its one k-point. The others are averaged in, and the mean is unsound if they are the majority.", "By our own rule, a cell is partly crystallised if its cations' strongest Bragg peak is over half a perfect crystal's. Glassy ones have 0.15 to 0.4 of it, and some lie between.", "The hybrid's gaps of these glasses can miss those of real films by about 2 eV either way. Silica's is 9.9 eV against a measured 8.9 (Afanas'ev and Stesmans, 2000)."], "this_stack": {"electron_barrier_ev": 1.64, "hole_barrier_ev": 3.696, "r2scan_gap_at_one_k_point_ev": 1.662}, "mean_of_all_stacks": {"electron_barrier_ev": 1.752, "hole_barrier_ev": 3.585, "percent_with_a_gap": 100.0}, "partly_crystallised": false, "strongest_bragg_peak_of_the_cations": 0.206, "mean_atom_of_the_channel_faces": {"bonds_to_insulator_anions": 2.812, "bonds_to_insulator_cations": 0.188, "bonds_along_the_face": 0.0, "share_with_under_four_bonds": 0.0}, "largest_force_left_ev_angstrom": 0.115, "quench_ps": 13.8, "structure_from_learned_potential": {"lattice_angstrom": [[11.81, 0.0, 0.0], [0.0, 11.81, 0.0], [0.0, 0.0, 33.565]], "sites_fractional": [["In", 0.0454, 0.0272, 0.4442], ["In", 0.2712, 0.2536, 0.4557], ["In", 0.0117, 0.4943, 0.4377], ["In", 0.2434, 0.718, 0.4404], ["In", 0.5283, 0.0171, 0.4363], ["In", 0.7677, 0.2457, 0.4266], ["In", 0.5479, 0.488, 0.4439], ["In", 0.7779, 0.6989, 0.446], ["P", 0.1481, 0.3689, 0.399], ["P", 0.377, 0.1309, 0.3998], ["P", 0.1367, 0.8711, 0.3985], ["P", 0.3922, 0.6141, 0.3997], ["P", 0.6339, 0.3708, 0.3893], ["P", 0.8982, 0.1118, 0.392], ["P", 0.646, 0.868, 0.401], ["P", 0.8952, 0.6218, 0.3907], ["In", 0.0115, 0.2565, 0.3527], ["In", 0.2552, 0.0022, 0.3535], ["In", 0.0101, 0.7623, 0.3508], ["In", 0.2584, 0.5033, 0.3536], ["In", 0.4949, 0.2483, 0.3511], ["In", 0.7524, 0.9965, 0.3525], ["In", 0.5046, 0.7549, 0.3559], ["In", 0.7559, 0.5052, 0.3492], ["P", 0.125, 0.125, 0.3079], ["P", 0.375, 0.375, 0.3079], ["P", 0.125, 0.625, 0.3079], ["P", 0.375, 0.875, 0.3079], ["P", 0.625, 0.125, 0.3079], ["P", 0.875, 0.375, 0.3079], ["P", 0.625, 0.625, 0.3079], ["P", 0.875, 0.875, 0.3079], ["In", 0.0, 0.0, 0.2639], ["In", 0.25, 0.25, 0.2639], ["In", 0.0, 0.5, 0.2639], ["In", 0.25, 0.75, 0.2639], ["In", 0.5, 0.0, 0.2639], ["In", 0.75, 0.25, 0.2639], ["In", 0.5, 0.5, 0.2639], ["In", 0.75, 0.75, 0.2639], ["P", 0.125, 0.375, 0.2199], ["P", 0.375, 0.125, 0.2199], ["P", 0.125, 0.875, 0.2199], ["P", 0.375, 0.625, 0.2199], ["P", 0.625, 0.375, 0.2199], ["P", 0.875, 0.125, 0.2199], ["P", 0.625, 0.875, 0.2199], ["P", 0.875, 0.625, 0.2199], ["In", 0.0, 0.25, 0.1759], ["In", 0.25, 0.0, 0.1759], ["In", 0.0, 0.75, 0.1759], ["In", 0.25, 0.5, 0.1759], ["In", 0.5, 0.25, 0.1759], ["In", 0.75, 0.0, 0.1759], ["In", 0.5, 0.75, 0.1759], ["In", 0.75, 0.5, 0.1759], ["P", 0.125, 0.125, 0.1319], ["P", 0.375, 0.375, 0.1319], ["P", 0.125, 0.625, 0.1319], ["P", 0.375, 0.875, 0.1319], ["P", 0.625, 0.125, 0.1319], ["P", 0.875, 0.375, 0.1319], ["P", 0.625, 0.625, 0.1319], ["P", 0.875, 0.875, 0.1319], ["In", 0.0077, 0.994, 0.0866], ["In", 0.2505, 0.2503, 0.0891], ["In", 0.9953, 0.5039, 0.0892], ["In", 0.2487, 0.7508, 0.0888], ["In", 0.4975, 0.0016, 0.0897], ["In", 0.7592, 0.2426, 0.0894], ["In", 0.4962, 0.5049, 0.0872], ["In", 0.7488, 0.7482, 0.0881], ["P", 0.1128, 0.3658, 0.049], ["P", 0.3732, 0.1236, 0.0452], ["P", 0.132, 0.8677, 0.0404], ["P", 0.3634, 0.6281, 0.0419], ["P", 0.6372, 0.3769, 0.0494], ["P", 0.8862, 0.1236, 0.043], ["P", 0.6138, 0.8716, 0.0465], ["P", 0.88, 0.6328, 0.0442], ["In", 0.0057, 0.2463, 0.9941], ["In", 0.248, 0.0075, 0.9972], ["In", 0.0101, 0.7433, 0.9927], ["In", 0.2097, 0.5059, 0.0059], ["In", 0.5289, 0.2356, 0.0107], ["In", 0.7597, 0.982, 0.0093], ["In", 0.4697, 0.7755, 0.9979], ["In", 0.7747, 0.4846, 0.0042], ["Nb", 0.973, 0.2606, 0.5084], ["O", 0.099, 0.5711, 0.5537], ["Si", 0.1455, 0.5482, 0.5982], ["Si", 0.4424, 0.6207, 0.7193], ["O", 0.4081, 0.8611, 0.8119], ["Nb", 0.5851, 0.6052, 0.9344], ["O", 0.4325, 0.359, 0.5497], ["O", 0.0022, 0.0409, 0.8122], ["O", 0.8033, 0.4641, 0.628], ["Si", 0.9251, 0.3621, 0.726], ["O", 0.4211, 0.6438, 0.9501], ["Si", 0.7741, 0.0322, 0.6353], ["Si", 0.487, 0.7695, 0.7895], ["O", 0.2605, 0.6136, 0.8957], ["Nb", 0.4587, 0.3664, 0.8593], ["O", 0.0123, 0.7682, 0.8482], ["O", 0.3248, 0.8256, 0.6376], ["O", 0.3118, 0.3217, 0.8865], ["O", 0.4867, 0.5576, 0.5197], ["O", 0.68, 0.4249, 0.4829], ["O", 0.3274, 0.1912, 0.511], ["O", 0.4356, 0.2967, 0.9644], ["O", 0.8748, 0.3954, 0.8969], ["Si", 0.7154, 0.133, 0.5024], ["O", 0.6331, 0.1434, 0.464], ["Nb", 0.642, 0.5888, 0.8303], ["O", 0.8848, 0.0718, 0.611], ["O", 0.8867, 0.3658, 0.4535], ["Nb", 0.8673, 0.2464, 0.8842], ["O", 0.9409, 0.9108, 0.5626], ["Si", 0.3891, 0.2285, 0.5513], ["O", 0.588, 0.5084, 0.6271], ["O", 0.6501, 0.1304, 0.9832], ["O", 0.3848, 0.3965, 0.8102], ["O", 0.1354, 0.0894, 0.894], ["Si", 0.041, 0.0738, 0.9283], ["O", 0.7984, 0.1932, 0.8318], ["O", 0.6636, 0.0776, 0.6118], ["Nb", 0.3048, 0.9347, 0.5085], ["O", 0.8441, 0.6974, 0.6682], ["Nb", 0.834, 0.0677, 0.8014], ["O", 0.0773, 0.4075, 0.4965], ["O", 0.8388, 0.8174, 0.7818], ["O", 0.9535, 0.1836, 0.9329], ["O", 0.0444, 0.3444, 0.75], ["O", 0.0991, 0.7764, 0.934], ["Si", 0.351, 0.6929, 0.6339], ["O", 0.3268, 0.102, 0.9409], ["Nb", 0.3015, 0.2714, 0.9385], ["Si", 0.7381, 0.7898, 0.6686], ["Si", 0.723, 0.8625, 0.7609], ["O", 0.7159, 0.8277, 0.7142], ["Nb", 0.1299, 0.7101, 0.887], ["O", 0.2889, 0.7853, 0.4943], ["O", 0.9121, 0.2644, 0.6926], ["O", 0.6767, 0.3813, 0.6828], ["O", 0.8161, 0.9553, 0.8411], ["O", 0.6454, 0.2972, 0.6104], ["O", 0.2181, 0.0286, 0.6647], ["O", 0.2735, 0.4919, 0.523], ["O", 0.296, 0.2177, 0.588], ["O", 0.7285, 0.1841, 0.9095], ["O", 0.5179, 0.2354, 0.8636], ["O", 0.1017, 0.0746, 0.5941], ["Si", 0.4129, 0.9991, 0.9273], ["Nb", 0.8625, 0.7939, 0.84], ["Nb", 0.2159, 0.9326, 0.6169], ["O", 0.4377, 0.9841, 0.4866], ["Si", 0.3165, 0.9045, 0.8449], ["O", 0.6305, 0.6513, 0.8848], ["O", 0.3792, 0.641, 0.6777], ["O", 0.0506, 0.2793, 0.5604], ["O", 0.8893, 0.126, 0.7507], ["O", 0.9131, 0.3934, 0.977], ["Nb", 0.1506, 0.2566, 0.6011], ["O", 0.5175, 0.7997, 0.5275], ["O", 0.6165, 0.6485, 0.4632], ["O", 0.6813, 0.5407, 0.7772], ["O", 0.7677, 0.8959, 0.6405], ["Si", 0.8129, 0.4407, 0.4882], ["O", 0.3809, 0.9402, 0.886], ["Nb", 0.9048, 0.5578, 0.6544], ["O", 0.8654, 0.3755, 0.5272], ["O", 0.2448, 0.0128, 0.8288], ["O", 0.0041, 0.2258, 0.8584], ["O", 0.0032, 0.0599, 0.6868], ["O", 0.6344, 0.7197, 0.6498], ["O", 0.2466, 0.6251, 0.614], ["Si", 0.3474, 0.5513, 0.9243], ["Si", 0.4017, 0.4512, 0.5156], ["O", 0.0349, 0.5785, 0.6265], ["O", 0.0386, 0.5731, 0.8916], ["O", 0.8771, 0.8558, 0.9762], ["O", 0.6163, 0.7255, 0.9669], ["O", 0.1611, 0.1583, 0.7279], ["O", 0.5405, 0.046, 0.9225], ["Si", 0.5884, 0.6402, 0.6136], ["O", 0.7627, 0.7656, 0.5081], ["O", 0.6535, 0.4853, 0.9589], ["Si", 0.1441, 0.52, 0.5112], ["Nb", 0.1187, 0.1146, 0.8361], ["O", 0.409, 0.3972, 0.4709], ["O", 0.9583, 0.9717, 0.9144], ["O", 0.0736, 0.1971, 0.4699], ["Si", 0.1609, 0.2697, 0.7554], ["O", 0.516, 0.3607, 0.751], ["Nb", 0.9569, 0.5088, 0.9351], ["O", 0.6626, 0.6522, 0.5736], ["O", 0.2846, 0.459, 0.9522], ["O", 0.4924, 0.1578, 0.5716], ["Si", 0.8528, 0.8969, 0.9303], ["Si", 0.6217, 0.1832, 0.5844], ["O", 0.931, 0.9106, 0.4728], ["Nb", 0.6498, 0.4371, 0.7359], ["O", 0.7449, 0.9815, 0.942], ["O", 0.23, 0.805, 0.8565], ["O", 0.0915, 0.0601, 0.973], ["O", 0.1647, 0.2762, 0.9642], ["O", 0.0677, 0.5741, 0.975], ["O", 0.4993, 0.6549, 0.8167], ["O", 0.17, 0.2303, 0.8017], ["O", 0.459, 0.674, 0.6053], ["O", 0.805, 0.3772, 0.7488], ["O", 0.8503, 0.6055, 0.9463], ["Si", 0.129, 0.1148, 0.6836], ["Si", 0.8944, 0.1304, 0.7028], ["O", 0.7283, 0.0003, 0.5162], ["O", 0.3712, 0.5312, 0.7461], ["Si", 0.977, 0.0418, 0.5767], ["O", 0.6187, 0.8089, 0.7864], ["O", 0.1316, 0.6027, 0.4721], ["O", 0.6069, 0.4458, 0.8471], ["O", 0.4451, 0.7375, 0.7451], ["O", 0.099, 0.8467, 0.6168], ["O", 0.9419, 0.483, 0.7008], ["O", 0.4581, 0.4923, 0.9033], ["O", 0.9517, 0.1082, 0.5356], ["O", 0.7827, 0.0847, 0.68], ["O", 0.6894, 0.1989, 0.5432], ["Nb", 0.8473, 0.8971, 0.5169], ["Nb", 0.5963, 0.6805, 0.5208], ["Si", 0.6748, 0.4075, 0.6356], ["O", 0.567, 0.5625, 0.713], ["O", 0.1224, 0.2286, 0.6555], ["O", 0.2859, 0.9483, 0.5648], ["O", 0.8234, 0.8046, 0.8973], ["O", 0.3909, 0.9143, 0.9665], ["O", 0.8653, 0.5663, 0.4811], ["O", 0.1727, 0.4164, 0.6077], ["Si", 0.3848, 0.4041, 0.7624], ["O", 0.8321, 0.182, 0.4839], ["Si", 0.662, 0.0941, 0.9362], ["O", 0.7925, 0.6518, 0.8355], ["O", 0.7171, 0.9982, 0.7693], ["O", 0.185, 0.9986, 0.4824], ["O", 0.2775, 0.3362, 0.745]]}, "structure_after_r2scan": {"lattice_angstrom": [[11.81, 0.0, 0.0], [0.0, 11.81, 0.0], [0.0, 0.0, 33.565]], "sites_fractional": [["In", 0.0333, 0.033, 0.4432], ["In", 0.2576, 0.2627, 0.4546], ["In", 0.0011, 0.5009, 0.4352], ["In", 0.2321, 0.7238, 0.4397], ["In", 0.5173, 0.0211, 0.4369], ["In", 0.7576, 0.2538, 0.4252], ["In", 0.5367, 0.4922, 0.4434], ["In", 0.767, 0.7086, 0.4434], ["P", 0.1421, 0.3745, 0.3986], ["P", 0.3684, 0.1354, 0.3997], ["P", 0.1292, 0.8766, 0.3981], ["P", 0.3849, 0.6196, 0.4003], ["P", 0.6236, 0.3765, 0.3881], ["P", 0.8904, 0.118, 0.3918], ["P", 0.6393, 0.8728, 0.4018], ["P", 0.8869, 0.6285, 0.3891], ["In", 0.0104, 0.2569, 0.3526], ["In", 0.2537, 0.0019, 0.3535], ["In", 0.01, 0.7627, 0.3501], ["In", 0.2579, 0.5041, 0.3535], ["In", 0.4918, 0.2457, 0.3509], ["In", 0.7506, 0.9963, 0.3528], ["In", 0.5028, 0.7547, 0.356], ["In", 0.7536, 0.5041, 0.349], ["P", 0.125, 0.125, 0.3079], ["P", 0.375, 0.375, 0.3079], ["P", 0.125, 0.625, 0.3079], ["P", 0.375, 0.875, 0.3079], ["P", 0.625, 0.125, 0.3079], ["P", 0.875, 0.375, 0.3079], ["P", 0.625, 0.625, 0.3079], ["P", 0.875, 0.875, 0.3079], ["In", 0.0, 0.0, 0.2639], ["In", 0.25, 0.25, 0.2639], ["In", 0.0, 0.5, 0.2639], ["In", 0.25, 0.75, 0.2639], ["In", 0.5, 0.0, 0.2639], ["In", 0.75, 0.25, 0.2639], ["In", 0.5, 0.5, 0.2639], ["In", 0.75, 0.75, 0.2639], ["P", 0.125, 0.375, 0.2199], ["P", 0.375, 0.125, 0.2199], ["P", 0.125, 0.875, 0.2199], ["P", 0.375, 0.625, 0.2199], ["P", 0.625, 0.375, 0.2199], ["P", 0.875, 0.125, 0.2199], ["P", 0.625, 0.875, 0.2199], ["P", 0.875, 0.625, 0.2199], ["In", 0.0, 0.25, 0.1759], ["In", 0.25, 0.0, 0.1759], ["In", 0.0, 0.75, 0.1759], ["In", 0.25, 0.5, 0.1759], ["In", 0.5, 0.25, 0.1759], ["In", 0.75, 0.0, 0.1759], ["In", 0.5, 0.75, 0.1759], ["In", 0.75, 0.5, 0.1759], ["P", 0.125, 0.125, 0.1319], ["P", 0.375, 0.375, 0.1319], ["P", 0.125, 0.625, 0.1319], ["P", 0.375, 0.875, 0.1319], ["P", 0.625, 0.125, 0.1319], ["P", 0.875, 0.375, 0.1319], ["P", 0.625, 0.625, 0.1319], ["P", 0.875, 0.875, 0.1319], ["In", 0.0065, 0.9945, 0.0863], ["In", 0.2494, 0.2509, 0.0889], ["In", 0.9934, 0.5053, 0.0887], ["In", 0.2477, 0.751, 0.0884], ["In", 0.4965, 0.0019, 0.0892], ["In", 0.7566, 0.2447, 0.0889], ["In", 0.4959, 0.5044, 0.0873], ["In", 0.7467, 0.7496, 0.0878], ["P", 0.1097, 0.3653, 0.0481], ["P", 0.3677, 0.1208, 0.0438], ["P", 0.128, 0.866, 0.0392], ["P", 0.3611, 0.6259, 0.041], ["P", 0.6329, 0.3766, 0.0473], ["P", 0.8819, 0.122, 0.042], ["P", 0.6085, 0.8692, 0.0448], ["P", 0.8739, 0.6314, 0.0429], ["In", 0.9992, 0.2477, 0.9942], ["In", 0.2412, 0.0055, 0.9953], ["In", 0.0014, 0.7438, 0.992], ["In", 0.2056, 0.5069, 0.0051], ["In", 0.5218, 0.2341, 0.0097], ["In", 0.7536, 0.9811, 0.0082], ["In", 0.4622, 0.774, 0.9963], ["In", 0.7653, 0.487, 0.001], ["Nb", 0.9612, 0.2685, 0.5069], ["O", 0.0818, 0.5796, 0.5517], ["Si", 0.1261, 0.5582, 0.5966], ["Si", 0.4215, 0.6281, 0.7168], ["O", 0.386, 0.8643, 0.8089], ["Nb", 0.5709, 0.598, 0.9325], ["O", 0.4067, 0.3743, 0.5502], ["O", 0.9918, 0.0464, 0.8085], ["O", 0.7888, 0.4753, 0.6254], ["Si", 0.9046, 0.3748, 0.7252], ["O", 0.4074, 0.6398, 0.9489], ["Si", 0.7536, 0.0454, 0.6344], ["Si", 0.4684, 0.7738, 0.788], ["O", 0.2484, 0.6151, 0.8931], ["Nb", 0.4425, 0.3637, 0.8554], ["O", 0.0, 0.7612, 0.844], ["O", 0.3066, 0.8365, 0.6361], ["O", 0.3032, 0.3127, 0.8846], ["O", 0.4793, 0.5637, 0.5176], ["O", 0.67, 0.4266, 0.4805], ["O", 0.3087, 0.2049, 0.5105], ["O", 0.4282, 0.296, 0.963], ["O", 0.8667, 0.3968, 0.8965], ["Si", 0.7038, 0.1406, 0.5009], ["O", 0.6225, 0.1497, 0.4621], ["Nb", 0.6216, 0.5911, 0.8292], ["O", 0.8628, 0.0834, 0.6089], ["O", 0.8776, 0.374, 0.4518], ["Nb", 0.8575, 0.2478, 0.8855], ["O", 0.9259, 0.9203, 0.562], ["Si", 0.3693, 0.2419, 0.5509], ["O", 0.5737, 0.5221, 0.624], ["O", 0.6428, 0.1254, 0.9827], ["O", 0.367, 0.4075, 0.8079], ["O", 0.1221, 0.0868, 0.8918], ["Si", 0.0303, 0.0707, 0.9271], ["O", 0.7858, 0.1926, 0.8329], ["O", 0.6432, 0.0904, 0.6106], ["Nb", 0.2892, 0.9416, 0.5082], ["O", 0.8206, 0.7074, 0.6657], ["Nb", 0.8234, 0.0715, 0.8013], ["O", 0.0694, 0.4148, 0.4947], ["O", 0.8196, 0.8114, 0.7799], ["O", 0.9449, 0.1825, 0.9324], ["O", 0.0229, 0.3548, 0.7496], ["O", 0.0828, 0.776, 0.9318], ["Si", 0.331, 0.7036, 0.632], ["O", 0.3168, 0.1021, 0.9389], ["Nb", 0.2929, 0.2719, 0.9379], ["Si", 0.7163, 0.8018, 0.6674], ["Si", 0.7064, 0.8659, 0.7605], ["O", 0.6957, 0.8362, 0.7132], ["Nb", 0.1159, 0.7106, 0.8853], ["O", 0.275, 0.7928, 0.4934], ["O", 0.8916, 0.2773, 0.6916], ["O", 0.6598, 0.3931, 0.6802], ["O", 0.8097, 0.9517, 0.8385], ["O", 0.6312, 0.3117, 0.607], ["O", 0.1945, 0.0377, 0.6646], ["O", 0.262, 0.5167, 0.5191], ["O", 0.278, 0.2257, 0.5879], ["O", 0.7179, 0.1855, 0.9098], ["O", 0.5026, 0.2329, 0.853], ["O", 0.0818, 0.0846, 0.5941], ["Si", 0.4039, 0.0007, 0.9252], ["Nb", 0.8495, 0.7891, 0.8381], ["Nb", 0.1962, 0.9429, 0.6164], ["O", 0.4197, 0.9969, 0.4862], ["Si", 0.3016, 0.9109, 0.8436], ["O", 0.6113, 0.6539, 0.8832], ["O", 0.3569, 0.6507, 0.6756], ["O", 0.0376, 0.2864, 0.5589], ["O", 0.8657, 0.1401, 0.7503], ["O", 0.9069, 0.3936, 0.9759], ["Nb", 0.1326, 0.2656, 0.6009], ["O", 0.5028, 0.8085, 0.5214], ["O", 0.6069, 0.6539, 0.4606], ["O", 0.6527, 0.552, 0.7741], ["O", 0.7479, 0.909, 0.64], ["Si", 0.8019, 0.4491, 0.4865], ["O", 0.3748, 0.948, 0.8824], ["Nb", 0.8864, 0.5693, 0.6531], ["O", 0.8554, 0.3851, 0.5254], ["O", 0.2319, 0.0191, 0.8262], ["O", 0.9913, 0.2262, 0.8577], ["O", 0.9791, 0.0714, 0.6861], ["O", 0.6108, 0.7361, 0.6479], ["O", 0.2268, 0.6377, 0.6111], ["Si", 0.3339, 0.5505, 0.922], ["Si", 0.3865, 0.4639, 0.5144], ["O", 0.0145, 0.5914, 0.6242], ["O", 0.0271, 0.5726, 0.8899], ["O", 0.8676, 0.8558, 0.9742], ["O", 0.605, 0.7144, 0.966], ["O", 0.1371, 0.1673, 0.7277], ["O", 0.5296, 0.0528, 0.9205], ["Si", 0.569, 0.6546, 0.6115], ["O", 0.7496, 0.773, 0.5066], ["O", 0.6465, 0.4783, 0.9541], ["Si", 0.1295, 0.5312, 0.5092], ["Nb", 0.1056, 0.1192, 0.8346], ["O", 0.3958, 0.4043, 0.4705], ["O", 0.9436, 0.9731, 0.9118], ["O", 0.0613, 0.205, 0.4684], ["Si", 0.1391, 0.2793, 0.7551], ["O", 0.4926, 0.3672, 0.7467], ["Nb", 0.9512, 0.5101, 0.9352], ["O", 0.6448, 0.6701, 0.5721], ["O", 0.2705, 0.4564, 0.9493], ["O", 0.4768, 0.1737, 0.569], ["Si", 0.8412, 0.8952, 0.9285], ["Si", 0.6059, 0.1957, 0.5825], ["O", 0.9184, 0.9158, 0.4714], ["Nb", 0.6269, 0.4466, 0.7334], ["O", 0.7306, 0.9764, 0.9389], ["O", 0.2137, 0.8147, 0.8572], ["O", 0.0835, 0.0509, 0.9706], ["O", 0.1565, 0.2682, 0.9631], ["O", 0.0635, 0.5745, 0.9739], ["O", 0.4799, 0.6601, 0.8154], ["O", 0.1519, 0.2402, 0.8012], ["O", 0.4386, 0.6841, 0.6031], ["O", 0.7839, 0.3915, 0.7473], ["O", 0.8437, 0.6061, 0.9467], ["Si", 0.1058, 0.1249, 0.6832], ["Si", 0.8718, 0.144, 0.7024], ["O", 0.7165, 0.0074, 0.5136], ["O", 0.3494, 0.5383, 0.7429], ["Si", 0.9583, 0.0517, 0.5758], ["O", 0.5983, 0.8172, 0.785], ["O", 0.1128, 0.6135, 0.47], ["O", 0.5911, 0.446, 0.8446], ["O", 0.4279, 0.743, 0.7431], ["O", 0.0811, 0.8552, 0.6152], ["O", 0.9235, 0.4947, 0.6994], ["O", 0.4432, 0.4901, 0.9006], ["O", 0.9369, 0.1167, 0.5341], ["O", 0.7608, 0.1005, 0.6786], ["O", 0.6761, 0.2061, 0.5415], ["Nb", 0.8351, 0.9035, 0.5157], ["Nb", 0.5852, 0.6905, 0.5178], ["Si", 0.6592, 0.4207, 0.6332], ["O", 0.5446, 0.5689, 0.7087], ["O", 0.1011, 0.2389, 0.6552], ["O", 0.2656, 0.9592, 0.5643], ["O", 0.8139, 0.8018, 0.8953], ["O", 0.3842, 0.9119, 0.9629], ["O", 0.8498, 0.5753, 0.4789], ["O", 0.1532, 0.4267, 0.6066], ["Si", 0.3642, 0.412, 0.76], ["O", 0.8201, 0.1915, 0.4824], ["Si", 0.6526, 0.0923, 0.9356], ["O", 0.7737, 0.6494, 0.8334], ["O", 0.7071, 0.0011, 0.769], ["O", 0.1711, 0.0059, 0.4816], ["O", 0.2554, 0.3446, 0.7435]]}, "definitions": "The barrier for holes is the channel's valence edge less the insulator's, and that for electrons is the insulator's conduction edge less the channel's. By our own rule, the glass's valence edge passes over one filled level for every 20 anions, which in oxides usually puts it 0.2 to 0.7 eV under the highest, and with nitrogen can put it further. Its conduction edge passes over up to as many empty levels that are spread over fewer than ten atoms.", "run_times": ["r²SCAN and HSE06 on the channel's crystal in our DFT code (8 atoms): 28 s on 16 vCPUs (AMD EPYC).", "melt, quench and vibrations of the glass with PET-MAD, 6 runs (112 atoms): 2,250 to 2,415 s each on 4 vCPUs (AMD EPYC).", "r²SCAN relaxation of the glass in our DFT code, 6 runs (112 atoms): 151 to 645 s each on 16 vCPUs (AMD EPYC, Intel Xeon).", "levels of the glass in our DFT code, once with HSE06 and twice with dielectric-dependent PBE0, 6 runs (112 atoms): 336 to 1,456 s each on 16 vCPUs (AMD EPYC, Intel Xeon).", "melt and quench of the insulator on the channel with PET-MAD, 10 runs (244 atoms): 510 to 2,086 s each on 16 vCPUs (AMD EPYC, Intel Xeon).", "r²SCAN relaxation of the stack in our DFT code, 10 runs (244 atoms): 252 to 697 s each on 16 vCPUs (AMD EPYC, Intel Xeon)."]}